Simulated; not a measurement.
{"formula": "YPtAl3", "space_group": "I4mm", "property": "electric field gradients and quadrupole couplings", "method": {"name": "r²SCAN", "program": "dft", "known_error": "These runs use's own PAW data, which differ from the ground state's."}, "notes": ["The gradients are for atoms at rest. Vzz is the tensor's principal value of largest size. A coupling is the size of eQVzz/h, for the isotope's tabulated quadrupole moment Q (Stone, IAEA, INDC(NDS)-0833, 2021). A site's number counts its element's sites in the structure's order.", "Spin–orbit coupling is left out, which can move the gradients at and beside Pt. In our tests it moved some heavy elements' by next to nothing, and Bi's in Bi₂Se₃ by over half.", "We haven't compared a gradient at Pt with measurement, so the known error doesn't cover it."], "caution": "Some of these results are doubtful; see the notes after them.", "structure": {"cell": {"a": 4.207, "c": 10.759}, "sites": [["Y", "2a", 0, 0, 0], ["Pt", "2a", 0, 0, 0.3664], ["Al", "2a", 0, 0, 0.5896], ["Al", "4b", 0, 0.5, 0.2462]], "relaxed_in": "r²SCAN", "starting_structure": "a calculated one from the Alexandria database"}, "values": {"sites": {"Y": {"Vzz_1e21_V_per_m2": 5.19, "asymmetry": 0.0}, "Pt": {"Vzz_1e21_V_per_m2": 2.45, "asymmetry": 0.0, "Vzz_axis": "along c (towards a neighbouring Al)"}, "Al1": {"Vzz_1e21_V_per_m2": -1.28, "asymmetry": 0.0, "isotope": "27Al", "quadrupole_coupling_size_MHz": 4.54, "highest_NQR_line_MHz": 1.36}, "Al2": {"Vzz_1e21_V_per_m2": 2.41, "asymmetry": 0.25, "isotope": "27Al", "quadrupole_coupling_size_MHz": 8.55, "highest_NQR_line_MHz": 2.53}}}, "ground_state": {"method": "r²SCAN", "program": "dft", "energy_above_hull_meV_per_atom": 55, "magnetic_order": "none"}, "notes_on_the_results": {"notes": ["At Pt, a coarser mesh of k-points changes the gradient by 12%.", "By Löwdin's projections in the DFT code, Pt's d orbitals hold 9.07 electrons, and dxy + dx²−y² − (dxz + dyz)/2 − dz² is +0.02, with z along the axis of Vzz. These counts move charge from anions to cations, so they compare only between sites with like neighbours, and to about 0.03 electron. A positive imbalance makes Vzz more positive, but uneven p orbitals, which aren't counted, often outweigh it.", "The gradient at Pt is what is left of large parts that cancel.", "At Y, Al1 and Al2, a coarser mesh of k-points may change the gradient by up to a quarter, or by 0.04 × 10²¹ V/m² where it is small."]}, "run_times": {"this_property": ["r²SCAN single point with electric field gradients (5 atoms, 4,000 k-points): 33 s on 4 vCPUs (Intel Xeon).", "r²SCAN single point with electric field gradients on a coarser k-mesh as a check (5 atoms, 1,944 k-points): 24 s on 4 vCPUs (Intel Xeon).", "r²SCAN single point (5 atoms, 864 k-points): 23 s on 4 vCPUs (Intel Xeon).", "Together these used 5.3 vCPU-minutes."]}}